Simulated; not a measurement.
{"formula": "ScPd", "space_group": "Pnma", "property": "optical response and colour of a metal", "method": {"name": "r²SCAN", "program": "dft", "known_error": "In our tests on 21 metals, its reflectance near 633 nm missed the measured one by 4 percentage points in the median, but by 19 to 28 in copper, TiN and AuAl₂, and in an earlier test by 38 in VN."}, "notes": ["The spectrum is that of independent particles, without local fields or spin–orbit coupling. The free electrons' damping isn't calculated, but taken as 0.1 eV. The transitions between bands are smeared by 0.1 eV, and their lifetimes, which would smooth peaks and dips, are left out.", "A reflectance is a flat surface's at normal incidence, and the colour is that of its mirror reflection in daylight. They and ε are means over polarisations. The film is free-standing and has that mean ε, and the sunlight is AM1.5G. The sphere is far smaller than the wavelength, and a value for a range is a mean over photon energy. The dip is the lowest clear local minimum from 390 to 750 nm, and its place is only rough.", "The lowest plasmon is taken as the first energy at which ε₁ rises through zero with an ε₂ under 2, or under 5 if that zero is sharp. The strongest peak of energy loss can lie far higher. Over 8 eV ε₁ often grazes zero, so the plasmon can be many eV wide, and another zero could have counted. Its energy hasn't been tested against measurement."], "values": {"unscreened_plasma_energy_of_free_electrons_eV": 3.54, "least_unscreened_plasma_energy_over_polarisations_eV": 2.89, "polarisation_of_plasmon_and_onset": "along b", "lowest_plasmon_eV": 11.03, "interband_onset_eV": null, "reflectance_percent": {"450 nm": 38, "550 nm": 50, "633 nm": 55, "650 nm": 55}, "permittivity_at_633_nm": {"ε1": -4.4, "ε2": 16}, "dip_in_reflectance": {"wavelength_nm": 400, "reflectance_percent": 36}, "interband_ε2": {"0.5 eV": 68, "0.75 eV": 49, "1 eV": 39, "1.25 eV": 27, "1.5 eV": 18, "2 eV": 15, "3 eV": 9.0, "5 eV": 11}, "plasmonic_quality_−ε1/ε2_at_633_nm": 0.28, "colour_CIELAB": {"L*": 76, "a*": 2, "b*": 13, "C*": 13}, "sunlight_absorbed_by_an_opaque_piece_percent": 43, "daylight_through_a_10_nm_film_percent": 36, "width_of_hyperbolic_range_eV": 0.0, "absorption_of_a_small_sphere_in_water_um2_per_um3": {"400 to 700 nm": 21, "700 to 1350 nm": 6.3}, "mean_interband_ε2_from_800_to_2500_nm": 38}, "structure": {"cell": {"a": 6.264, "b": 4.525, "c": 5.219}, "sites": [["Sc", "4c", 0.1819, 0.25, 0.1482], ["Pd", "4c", 0.0414, 0.25, 0.6617]], "relaxed_in": "r²SCAN", "starting_structure": "a calculated one from the Alexandria database"}, "ground_state": {"method": "r²SCAN", "program": "dft", "energy_above_hull_meV_per_atom": 22, "magnetic_order": "none"}, "notes_on_the_results": {"notes": ["The free electrons' plasma energy is 3.54 eV (3.5 along a, 4.1 along b and 2.9 along c). The plasmon is given for light polarised along b, where the crystal conducts best. That polarisation's ε₁ first rises through zero at 2.21 eV, but with an ε₂ of 8.8 that is too damped to count as a plasmon. The lowest zero that is sharp, or has little loss, is the plasmon at 11.03 eV.", "Up to 8 eV, the mean ε₂ of the transitions between bands has local peaks of 11 at 3.5 eV and 13 at 4.7 eV. For light polarised along b, the ε₂ of the transitions between bands is already over 1 at 0.3 eV, the lowest energy that is looked at, so no onset is given. A clear window, in which it stays under 1 just above the plasmon, is looked for only where the plasmon lies under 5 eV.", "At 633 nm, by axis, ε is −7.6 + 14i along a, −0.51 + 11i along b and −5.1 + 23i along c. Depending on the polarisation, it reflects 61% along a, 45% along b and 60% along c, a contrast of 16 points.", "The absorption of a small sphere of it in water has no strong, clear peak between 0.5 and 5 eV, but rises to 47 μm² per μm³ by 5 eV. The sphere's plasmon needs ε₁ near −3.5 and a small ε₂.", "From 0.42 eV to 1.20 eV, ε₁ is negative for one polarisation and positive for another, and that is the widest of several such stretches. But to count as hyperbolic it has to be larger in size than ε₂ in both, and no such range is 0.05 eV wide. Within that stretch it comes nearest at 0.64 eV, where ε is −27 + 75i along a, −37 + 51i along b and 19 + 49i along c.", "The remaining notes are on the crystal's structure and ground state.", "The crystal lies 22 meV per atom above another structure of this formula, a measured one (COD 1523179) in space group Pm-3m."]}, "run_times": {"this_property": ["r²SCAN single point with independent-particle optics (8 atoms, 420 k-points, 210-point k-mesh for the optics, 144 bands, k·p interpolation between the k-points): 47 s on 4 vCPUs (AMD EPYC)."]}}